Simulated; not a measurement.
{"material": "amorphous Ta₆₅N₃₅", "nominal_atomic_percent": {"N": 35, "Ta": 65}, "how_its_cells_were_made": "The learned potential PET-MAD-S 1.6 cooled 6 melts of about 100 atoms (starting temperature 4300 to 4500 K) at 97 to 300 K/ps, with its pressure corrected to DFT's, to 45% of their starting temperature, and then to 300 K in a few ps. VASP, in r²SCAN at one k-point, without spin, then relaxed each glass's atoms and volume at 0 K. Springs keep nitrogen atoms from pairing while a cell is hot, so a real melt might lose that nitrogen as gas. So fast a quench leaves more disorder than a real glass has, and the composition may really crystallise or unmix.", "cell": "Number 6 of 6. One cell's values scatter about the glass's.", "atoms_in_the_cell": {"N": 35, "Ta": 65}, "structure": {"method": "A learned potential's quench, relaxed in r²SCAN by VASP.", "cubic_cell_side_angstrom": 11.159, "positions_angstrom": {"N": [[5.63, 3.42, 3.48], [0.34, 4.69, 7.83], [5.1, 5.64, 7.96], [11.05, 10.15, 9.15], [2.17, 0.02, 2.44], [10.43, 5.95, 4.4], [6.66, 10.3, 5.97], [10.4, 5.51, 10.37], [10.57, 9.34, 6.49], [9.05, 7.34, 2.25], [2.7, 7.44, 2.48], [5.71, 8.99, 9.53], [10.11, 0.71, 0.23], [3.11, 0.14, 7.6], [8.48, 2.63, 6.09], [5.09, 5.9, 2.36], [5.86, 7.93, 0.78], [11.11, 1.21, 5.35], [2.71, 8.75, 8.79], [2.07, 2.54, 10.62], [2.48, 4.77, 5.23], [7.72, 5.3, 3.38], [7.4, 1.26, 3.35], [0.8, 7.86, 0.71], [2.96, 6.49, 9.97], [8.14, 2.53, 0.55], [7.82, 5.54, 9.02], [4.2, 6.93, 4.58], [4.91, 1.12, 4.57], [3.37, 10.03, 0.12], [0.54, 9.21, 2.95], [2.95, 5.09, 0.93], [3.27, 2.4, 2.31], [11.16, 3.39, 2.92], [1.74, 7.35, 6.37]], "Ta": [[7.93, 3.62, 8.0], [0.41, 10.21, 4.86], [7.09, 6.09, 1.49], [7.58, 8.82, 1.38], [6.04, 1.58, 8.62], [6.14, 2.22, 11.12], [4.43, 6.53, 0.3], [9.88, 7.23, 0.33], [1.2, 1.58, 3.5], [9.37, 0.95, 4.18], [8.63, 9.5, 5.67], [2.4, 8.13, 4.49], [4.45, 7.45, 8.78], [2.08, 3.88, 7.14], [10.67, 0.05, 7.41], [10.88, 7.4, 5.77], [3.55, 10.74, 3.95], [4.92, 3.66, 7.26], [6.95, 6.36, 7.16], [8.09, 0.48, 1.41], [8.63, 4.45, 10.88], [6.71, 9.2, 7.73], [0.62, 4.4, 4.51], [3.09, 1.76, 8.84], [9.68, 5.06, 2.53], [2.34, 9.23, 1.7], [10.21, 2.48, 1.36], [4.97, 7.98, 2.85], [0.47, 7.09, 2.73], [7.07, 10.6, 10.01], [4.62, 3.99, 1.6], [8.03, 0.75, 7.07], [9.01, 1.76, 9.82], [9.6, 8.63, 8.28], [1.86, 1.21, 6.27], [4.07, 10.39, 9.4], [7.55, 3.31, 2.47], [5.29, 8.54, 5.53], [6.57, 2.52, 5.23], [5.93, 4.9, 9.83], [1.66, 6.65, 8.29], [1.22, 9.06, 10.2], [3.01, 5.63, 3.34], [4.93, 0.35, 6.47], [6.74, 10.38, 3.74], [1.61, 3.66, 1.62], [0.13, 10.99, 1.73], [5.22, 10.3, 1.14], [1.25, 5.99, 11.14], [0.62, 0.86, 10.05], [8.69, 4.63, 5.25], [7.24, 7.47, 10.0], [5.8, 5.36, 4.37], [5.35, 1.49, 2.58], [9.82, 5.81, 8.35], [9.58, 9.39, 3.08], [3.16, 4.35, 9.91], [0.4, 3.76, 9.83], [3.74, 6.07, 6.4], [2.91, 1.0, 0.76], [2.78, 9.46, 6.83], [9.56, 9.96, 10.71], [3.62, 3.08, 4.51], [7.82, 7.38, 4.03], [10.46, 2.88, 6.87]]}}, "density": {"method": "The volume that VASP's r²SCAN gave after the learned potential's quench.", "known_error": "Against 31 measured amorphous metals it was 3% high on average, and its root-mean-square error in a change was 9%.", "g_per_cm3": 14.6}, "resistivity": {"method": "Calculated by the Kubo–Greenwood formula, in r²SCAN without spin, by our plane-wave PAW DFT code, at 500 eV on a shifted 3×3×3 mesh. The formula's delta function is broadened to a half-width of 0.1 eV at 1/e of its height. The conductivity is averaged over the axes. The structure is VASP's relaxed one, with no thermal motion, so the temperature enters only by the Fermi function. Spin–orbit coupling, localisation beyond the cell, and a real sample's impurities, voids and surfaces are left out.", "known_error": "It narrowly missed our bar on 93 measured amorphous metals with under 40% of Mn, Fe and Co. It was about 10% low on average, and the root-mean-square error of the logarithm was 26% (32% among films), against 53% for one constant. By a split made afterwards, the 71 that are based on transition metals give 21% against 28%, with 83% of clearly different pairs in the right order, where our bar is 85%. All ten that measure over 300 µΩ cm came out at 0.4 to 0.7 of that. Only one of the 93 held nitrogen, and none was a boride or phosphide of an early transition metal.", "cautions": ["Some of these results are doubtful; see the notes after them."], "at_300_k_microohm_cm": 250.0, "at_other_broadenings_microohm_cm": {"0.05 eV": 268.0, "0.2 eV": 230.0, "0.4 eV": 214.0}, "notes_on_the_results": {"cautions": ["In this cell, Bragg reflections are stronger than in most of our glasses, and such partial order can lower the resistivity.", "In this cell, the program found no broadening at which the conductivity is level at 300 K.", "The ten checked alloys that were calculated at over 200 µΩ cm came out at 0.5 to 1.4 of their measured values, and mostly too low."]}}, "density_of_states": {"method": "Our sums over the same levels, in r²SCAN without spin, by our plane-wave PAW DFT code, each broadened by exp(−x²/s²) with s = 0.15 eV, and counting both spins.", "known_error": "It wasn't checked against measurements. A measured Sommerfeld coefficient is larger than the bare one, by the electrons' coupling to vibrations and spins.", "at_the_fermi_level_per_ev_and_atom": 0.42}, "run_times": ["r²SCAN ground state and Kubo–Greenwood sums in our DFT code (100 atoms): 168 s on 16 vCPUs (AMD EPYC)."]}